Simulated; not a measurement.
{"formula": "Y5Ag2Ga2", "space_group": "Cmce", "property": "Bader charges", "method": {"name": "r²SCAN, with Bader's analysis of the density", "program": "our DFT code", "known_error": "In our tests on over 100 crystals, our DFT code's and VASP's mean charges of an element differed by 0.01 e in the median, and by about 0.3 e at most, in perchlorates, where our DFT code's match a calculation with all the electrons."}, "notes": ["Sites are numbered by element in the order of the structure's list, and are given only where an element's atoms differ by 0.05 e or more.", "A Bader charge is not an oxidation state: in a salt it's usually smaller, and in an alloy it also counts how the atoms share the space.", "Our own script averages the atoms' charges, and gives any maximum of the density on a bond between two like atoms of a non-metal or metalloid to those atoms.", "Electrons between the atoms, as in an electride, count as an atom's unless the density has a maximum there."], "values": {"mean_charges_e": {"Y": 1.54, "Ag": -1.85, "Ga": -2.0}, "charges_of_unlike_sites_e": {"Y1": 1.48, "Y2": 1.55}, "mean_basin_volumes_Å3": {"Y": 18.2, "Ag": 36.8, "Ga": 32.1}}, "structure": {"cell": {"a": 15.901, "b": 7.585, "c": 7.594}, "sites": [["Y", "4a", 0, 0, 0], ["Y", "16g", 0.1349, 0.1808, 0.325], ["Ag", "8d", 0.212, 0, 0], ["Ga", "8f", 0, 0.1189, 0.6195]], "relaxed_in": "r²SCAN", "starting_structure": "a calculated one from the Alexandria database"}, "ground_state": {"method": "r²SCAN", "program": "our DFT code", "energy_above_hull_meV_per_atom": 52, "magnetic_order": "none"}, "run_times": {"this_property": ["Our DFT code, r²SCAN single point with Bader charges (18 atoms, 200 k-points): 25 s on 16 vCPUs (Intel Xeon)."]}}